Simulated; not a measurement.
{"formula": "Li4SnVO6", "space_group": "C2", "property": "band gap", "method": {"name": "HSE06, without phonons or spin–orbit coupling, but for the values that name the coupling", "program": "dft", "known_error": "In our tests on seven magnetic oxides of Ti or V, HSE06's gap was 0.9 to 2.2 eV wider than the measured one."}, "notes": ["The least direct gap is taken within one spin.", "HSE06's band edges were sought on its k-mesh, at points where the ground state's bands lie at or near their edges, and where its own levels pointed to a narrower gap. So a place that symmetry doesn't fix is usually taken from those bands, and is only rough.", "Excitations within a partly filled d shell can absorb light far below this gap.", "That is with the moments along c, and is only an estimate, since a magnet's band edges may be other states in the two methods.", "Coordinates of k are in the reciprocal axes of the conventional cell.", "The remaining notes are on the crystal's structure and ground state.", "r²SCAN+U can choose the wrong magnetic order, or give one to a crystal that really has none.", "A U can give moments to a compound with one d electron that really has none, as it does the metal SrVO₃, and VO₂, whose ions really pair."], "caution": "The crystal's structure or ground state is in some doubt; see the notes after the results.", "structure": {"cell": {"a": 5.107, "b": 9.029, "c": 5.092, "beta": 108.53}, "sites": [["Li", "2a", 0, 0, 0], ["Li", "2a", 0, 0.3178, 0], ["Li", "2a", 0, 0.6686, 0], ["Li", "2b", 0, 0.1535, 0.5], ["Sn", "2b", 0, 0.4944, 0.5], ["V", "2b", 0, 0.8221, 0.5], ["O", "4c", 0.2246, 0.6654, 0.735], ["O", "4c", 0.2307, 0.8322, 0.2761], ["O", "4c", 0.2451, 0.9792, 0.7352]], "relaxed_in": "r²SCAN+U (U = 1 eV on V)", "starting_structure": "a calculated one from the Open Quantum Materials Database"}, "values": {"band_gap_eV": 2.92, "gap_type": "indirect", "valence_top_at": "near k = (0.23, 1, 0.28)", "conduction_bottom_at": "zone-boundary point k = (0.5, 0.5, −0.5)", "least_direct_gap_eV": 3.03, "least_direct_gap_at": "near k = (0, 0.58, 0.5)", "band_gap_with_spin_orbit_eV": 2.92, "sizes_of_the_largest_moments_within_atomic_spheres_μB": {"V": 0.79}}, "ground_state": {"method": "r²SCAN+U", "program": "dft", "energy_above_hull_meV_per_atom": 59, "band_gap_eV": 1.28, "band_gap_with_spin_orbit_eV": 1.27, "magnetic_order": "ferromagnetic", "kind_of_order_is_decided_in_this_method": false}, "notes_on_the_results": {"notes": ["Both edges belong to the majority spin.", "Spin–orbit coupling doesn't change the gap in r²SCAN+U on this structure, and so is taken not to change HSE06's.", "The remaining notes are on the crystal's structure and ground state.", "The magnetic order is undecided, since the lowest states are too close to rank with confidence.", "The gap depends on the order: in r²SCAN+U and on the same k-points, another state, with opposed spins and no net moment, has a gap that is 0.13 eV wider."]}, "run_times": {"this_property": ["HSE06 single point with band energies (12 atoms, 4×4×4 k-mesh, bands at 2 k-points, spin-polarised): 44 s on 16 vCPUs (Intel Xeon)."]}}